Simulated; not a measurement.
{"formula": "CuWO4", "space_group": "P-1", "property": "relaxed structure and ground state", "method": {"name": "optB86b-vdW", "program": "VASP 6.6.1", "in_general": "The crystal is relaxed with density functional theory in VASP, a plane-wave PAW code, using optB86b-vdW, a nonlocal van der Waals functional, with spin. DFT starts from a learned potential's guess (PET-MAD or PET-OMat) where that lies near the starting structure, and from the starting structure too where the guess goes far. A few collinear magnetic orders are tried wherever a moment survives, and the relaxation keeps the starting symmetry unless such an order lowers it. All this is at 0 K, for perfectly ordered crystals, without zero-point energy, spin–orbit coupling or a Hubbard U. VASP gives the energies, forces and stresses, and our own optimiser moves the atoms and the cell, with the stress corrected for the finite cutoff."}, "values": {"volume_Å3_per_atom": 11.22, "density_g_per_cm3": 7.68, "formation_energy_eV_per_atom": -1.729, "band_gap_eV": 0.51, "least_direct_gap_eV": 0.59, "magnetic_order": "antiferromagnetic", "net_spin_moment_μB_per_formula_unit": 0.0, "largest_atomic_spin_moment_μB": 0.55}, "structure": {"cell": {"a": 4.705, "b": 4.899, "c": 5.905, "alpha": 87.65, "beta": 82.49, "gamma": 87.07}, "sites": [["Cu", "2i", 0.0042, 0.2502, 0.342], ["W", "2i", 0.482, 0.2533, 0.8286], ["O", "2i", 0.2327, 0.9058, 0.3808], ["O", "2i", 0.2505, 0.4288, 0.6477], ["O", "2i", 0.2814, 0.9461, 0.9116], ["O", "2i", 0.2845, 0.4297, 0.119]], "relaxed_in": "optB86b-vdW", "starting_structure": "a measured one from the Crystallography Open Database", "before_relaxation": {"space_group": "P-1", "cell": {"a": 4.71, "b": 4.885, "c": 5.845, "alpha": 88.35, "beta": 82.8, "gamma": 87.49}, "sites": [["Cu", "2i", 0.0065, 0.2445, 0.3392], ["W", "2i", 0.4775, 0.2553, 0.8271], ["O", "2i", 0.2365, 0.9015, 0.3802], ["O", "2i", 0.2527, 0.4255, 0.6433], ["O", "2i", 0.2825, 0.9465, 0.909], ["O", "2i", 0.2845, 0.4271, 0.1222]]}}, "measured": ["Measured at an unlisted temperature: a = 4.710 Å, b = 4.885 Å, c = 5.845 Å, α = 88.35°, β = 82.80° and γ = 87.49° (Schofield et al., Acta Crystallographica B, 1997; COD 2101692). The relaxed volume is 1.1% larger. In the measured cell, the relaxed fractional coordinates put every atom within 0.04 Å of its measured place."], "notes_on_the_results": {"notes": ["Relaxed CuWO₄: space group P-1, 12 atoms in the primitive cell, 11.22 Å³ per atom, 7.68 g/cm³", "Neighbours: Cu has 6 O (4 at 1.93 to 2.00 and 2 at 2.40 to 2.48 Å) [CuO₆ octahedron, uneven bonds, angles 80 to 100°]. W has 6 O at 1.79 to 2.18 Å [WO₆ octahedron, uneven bonds, angles 74 to 103°]. O1 has 1 W at 1.86 Å and 2 Cu at 1.98 and 2.00 Å. O2 has 1 W at 1.79 Å and 2 Cu at 1.93 and 2.48 Å. O3 has 2 W at 1.83 and 2.18 Å and 1 Cu at 2.40 Å. O4 has 1 Cu at 1.95 Å and 2 W at 2.00 and 2.04 Å. The shortest Cu–Cu distance is 3.02 Å, W–W 3.15 Å and Cu–W 3.45 Å.", "Formation energy: −1.729 eV per atom, from fcc Cu (space group Fm-3m), bcc W (space group Im-3m) and O₂ molecules.", "Magnetism: antiferromagnetic, with no net moment. Spins are opposed in all of the Cu–Cu pairs at 3.02 Å and in none at 3.13 Å. The spins form alternating (1 −1 2) layers, 2.3 Å apart. The moments within atomic spheres, whose radii are about 0.4 of each atom's shortest bond and so grow with it, are Cu ±0.55, O2 ±0.05, O4 ±0.05 μB.", "This is the lowest state found from 13 collinear starts. On the structure relaxed from parallel spins, rougher runs with fewer k-points give the states these energies in meV per Cu, by the share of Cu–Cu pairs that are opposed: this order (all at 2.98 Å, none at 3.13 Å, none at 4.67 Å and all at 4.70 Å), −36; none at 2.98 Å, all at 3.13 Å, all at 4.67 Å and none at 4.70 Å, −29; all at 2.98 Å, all at 3.13 Å, all at 4.67 Å and none at 4.70 Å, −29; all at 2.98 Å, all at 3.13 Å, none at 4.67 Å and all at 4.70 Å, −19.1; parallel, 0. With each relaxed and with the full k-points, this state lies 37 meV per Cu below parallel spins. The list leaves out further states, from −18.5 up. In the list, the state at 0 is a metal.", "Band gap (optB86b-vdW): 0.51 eV, indirect. The least direct gap is 0.59 eV. That is in the zone of the magnetic cell, which is twice as large as the crystal's primitive cell and folds its bands."]}, "run_times": {"this_calculation": ["VASP, optB86b-vdW single point, 10 runs (12 atoms): from 91 s (108 k-points, light settings) to 14 min (360 k-points, spin-polarised) on 16 vCPUs, summing to 51 min.", "VASP, optB86b-vdW single point, 9 runs (24 atoms, spin-polarised): from 2.7 min (54 k-points, light settings) to 15 min (192 k-points) on 32 vCPUs, summing to 47 min.", "The learned potential PET-OMat, finite-difference Hessian to precondition DFT's relaxation, 2 runs: 12 s (12 atoms) and 15 s (24 atoms) on 4 vCPUs (AMD EPYC).", "VASP, optB86b-vdW relaxation (12 atoms, 160 k-points, spin-polarised, 5 steps): 23 min on 16 vCPUs (Intel Xeon).", "VASP, optB86b-vdW relaxation (24 atoms, 36 k-points, spin-polarised, 4 steps): 15 min on 32 vCPUs (AMD EPYC).", "VASP, optB86b-vdW single point with band energies (24 atoms, 192 k-points, bands at 350 k-points, spin-polarised): 33 min on 32 vCPUs (Intel Xeon).", "Together these used 70 vCPU-hours."]}}